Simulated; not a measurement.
{"formula": "Tl2CaP2O6", "space_group": "R-3m", "property": "refractive index and optical absorption", "method": {"name": "r²SCAN with spin–orbit coupling, by independent particles, with the shift that would give HSE06's gap without the coupling, and without excitons, local fields or phonons", "program": "dft", "known_error": "In our tests it missed 15 measured gaps of compounds of Tl, Pb or Bi by 0.4 eV on average, mostly too low, and eight refractive indices were 4% too high."}, "notes": ["Each transition is smeared by 0.1 eV, which limits how well an onset is placed.", "The remaining notes are on the crystal's structure and ground state.", "The gap in r²SCAN is typically 20 to 30% too narrow, by our tests.", "With spin–orbit coupling a gap in r²SCAN is usually too narrow, so it needn't be nearer the real one than the gap without."], "values": {"refractive_index_at_long_wavelengths": 1.95, "electronic_permittivity": 3.79, "refractive_index_at_589_nm": 2.0, "refractive_index_at_589_nm_by_polarisation": {"across c": 2.0, "along c": 1.98}, "birefringence_at_long_wavelengths": 0.028, "birefringence_at_589_nm": 0.025, "abbe_number": 28, "onset_of_direct_absorption_at_1_per_μm_eV": 4.71, "onset_above_band_gap_eV": 0.28, "onset_of_direct_absorption_at_10_per_μm_eV": 5.05, "direct_absorption_at_589_nm_per_μm": 0, "efficiency_of_an_ideal_solar_cell_0.5_μm_thick_by_direct_absorption_percent": 0.0}, "structure": {"cell": {"a": 5.879, "c": 17.119}, "sites": [["Tl", "6c", 0, 0, 0.2269], ["Ca", "3a", 0, 0, 0], ["P", "6c", 0, 0, 0.4361], ["O", "18h", 0.1445, 0.8555, 0.5892]], "relaxed_in": "r²SCAN", "starting_structure": "a calculated one from the Alexandria database"}, "ground_state": {"method": "r²SCAN", "program": "dft", "energy_above_hull_meV_per_atom": 29, "magnetic_order": "none"}, "notes_on_the_results": {"notes": ["Every transition is moved up by 0.82 eV, which without the coupling would make the least direct gap 5.06 eV, as in HSE06. The coupling narrows r²SCAN's least direct gap by 0.40 eV, to 3.83 eV, which the shift makes 4.66 eV. It narrows r²SCAN's band gap by 0.26 eV, and the same change turns the 4.68 eV in HSE06 into 4.42 eV.", "Some polarisation reaches 1 per μm at 4.66 eV, and at 4.88 eV all of them do, a spread of 0.22 eV. By axis, it is first reached at 4.88 eV across c and 4.66 eV along c.", "Up to 12 eV, the mean ε₂, smoothed by 0.1 eV, has peaks of 4.2 at 6.0 eV, 4.8 at 7.9 eV, 4.9 at 8.4 eV and 4.6 at 9.4 eV.", "Without the coupling, by the same functional and shift, absorption would reach 1 per μm at 5.06 eV, which is 0.38 eV above its band gap of 4.68 eV; the spread between polarisations would be 0.13 eV; the index at 589 nm would be 1.97; the Abbe number would be 31.4; a film's efficiency would be 0.0%."]}, "run_times": {"this_property": ["r²SCAN single point, 2 runs (11 atoms): 8 s (4×4×4 k-mesh) and 13 s (245 k-points) on 4 vCPUs (Intel Xeon).", "HSE06 single point with band energies (11 atoms, 50 k-points, bands at 2 k-points): 15 s on 16 vCPUs (Intel Xeon).", "r²SCAN+SOC single point with band energies (11 atoms, 4×4×4 k-mesh, with a search for the band edges over many further k-points): 8 s on 16 vCPUs (Intel Xeon).", "r²SCAN+SOC single point with independent-particle optics (11 atoms, 196 k-points, 12,544-point k-mesh for the optics, 164 bands): 13 min on 16 vCPUs (Intel Xeon).", "r²SCAN single point with independent-particle optics (11 atoms, 196 k-points, 12,544-point k-mesh for the optics, 82 bands): 80 s on 16 vCPUs (Intel Xeon).", "r²SCAN single point with independent-particle optics (11 atoms, 100 k-points, 82 bands, k·p interpolation between the k-points): 38 s on 4 vCPUs (Intel Xeon).", "Together these used 4.0 vCPU-hours."]}}